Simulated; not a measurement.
{"formula": "URe2", "space_group": "Cmcm", "property": "plasma frequency and Fermi velocity", "method": {"name": "r²SCAN", "program": "The DFT code and BoltzTraP2 26.3.1", "known_error": "In our tests on 28 metals, its plasma frequencies missed the measured ones by 13% in the median and were mostly too high, most of all in the magnets Fe and FeSn, at 1.7 and 2.6 times the measured."}, "notes": ["BoltzTraP2 interpolated the bands from 428 irreducible k-points. The sums over the Fermi surface are at 300 K, without spin–orbit coupling. The plasma frequency is Drude's, unscreened. All electrons are taken to have one mean free path λ, which isn't calculated. Correlations that make electrons heavier are left out.", "In reality an actinide's 5f bands are much changed by spin–orbit coupling and by correlation, which are left out, so these figures are only a rough guide wherever those bands reach the Fermi level.", "These are the figures of the magnetic order that is given, and can change much with that order.", "The remaining notes are on the crystal's structure and ground state.", "A partly filled 5f shell has several states in r²SCAN, and a calculation can end in one that is up to 0.1 eV per atom above the lowest, with another gap and another ranking of the magnetic orders. In our tests, r²SCAN's volumes for metals with moments on uranium ran from 4% too small to 7% too large.", "DFT can miss strong correlation in the 5f bands of uranium, so the real states at the Fermi level may be quite different.", "r²SCAN can give a metal moments that are too large, or that the real one lacks, and can choose the wrong order."], "caution": "The crystal's structure or ground state is in some doubt; see the notes after the results.", "structure": {"cell": {"a": 5.885, "b": 8.639, "c": 8.589}, "sites": [["U", "8f", 0, 0.334, 0.0682], ["Re", "4a", 0, 0, 0], ["Re", "4c", 0, 0.8225, 0.25], ["Re", "8g", 0.2527, 0.0807, 0.25]], "relaxed_in": "r²SCAN", "starting_structure": "a measured one from the Crystallography Open Database"}, "values": {"plasma_frequency_eV": 3.04, "rms_fermi_velocity_1e5_m_per_s": 2.33, "resistivity_times_mean_free_path_1e-16_ohm_m2": 14.2, "lowest_plasma_frequency_eV": 2.74, "highest_plasma_frequency_eV": 3.25, "resistivity_times_mean_free_path_along_best_axis_1e-16_ohm_m2": 12.7, "resistivity_times_mean_free_path_along_worst_axis_1e-16_ohm_m2": 17.2, "spin_polarisation_of_current_percent": -33}, "ground_state": {"method": "r²SCAN", "program": "dft", "energy_above_hull_meV_per_atom": 0, "magnetic_order": "ferromagnetic"}, "notes_on_the_results": {"notes": ["The plasma frequency is 3.25 eV along b, 3.11 along c and 2.74 along a, with a root mean square of 3.04.", "The resistivity times λ is 12.7 × 10⁻¹⁶ Ω m² along b, 13.4 along c and 17.2 along a, with a harmonic mean of 14.2.", "The mean plasma frequency is 1.76 eV for the majority spin and 2.48 eV for the minority spin, which add in squares. In these sums the two spins have 0.80 and 0.38 states per eV and atom, with root-mean-square velocities of 1.64 and 3.35 × 10⁵ m/s. With one relaxation time, the current's spin polarisation is 33%, in favour of the minority spin.", "The remaining notes are on the crystal's structure and ground state.", "The ground state's moments on uranium are the spins alone, without the orbital moments that spin–orbit coupling brings. The real moments on uranium, and their order, may be quite different, and in many such metals they vanish."]}, "run_times": {"this_property": ["r²SCAN single point with band energies, 6 runs (12 atoms, 768 k-points, spin-polarised): from 53 s (bands at 80 k-points) to 80 s (bands at 320 k-points) on 16 vCPUs (AMD EPYC), summing to 6.4 min.", "BoltzTraP2, band interpolation and Boltzmann transport, 3 runs (12 atoms): from 7 s (28 bands, 80 irreducible k-points) to 12 s (27 bands, 428 irreducible k-points) on 4 vCPUs (AMD EPYC), summing to 27 s.", "Together these used 1.7 vCPU-hours."]}}